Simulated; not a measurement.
{"formula": "SrCaPd4In2", "space_group": "P-6m2", "property": "electric field gradients and quadrupole couplings", "method": {"name": "r²SCAN", "program": "our DFT code", "known_error": "In our tests on 74 crystals, 83 quadrupole couplings of various elements lay typically 10% from the measured ones, and within 25% four times in five, though small ones can be far off."}, "notes": ["The gradients are for atoms at rest. Vzz is the tensor's principal value of largest size. A coupling is the size of eQVzz/h, for the isotope's tabulated quadrupole moment Q (Stone, IAEA, INDC(NDS)-0833, 2021). A site's number counts its element's sites in the structure's order.", "Spin–orbit coupling is left out, which can move the gradients at and beside In. In our tests it moved some heavy elements' by next to nothing, and Bi's in Bi₂Se₃ by over half."], "caution": "Some of these results are doubtful; see the notes after them.", "values": {"sites": {"Sr": {"Vzz_1e21_V_per_m2": -6.9, "asymmetry": 0.0, "isotope": "87Sr", "quadrupole_coupling_size_MHz": 50.9, "highest_NQR_line_MHz": 8.49}, "Ca": {"Vzz_1e21_V_per_m2": -2.48, "asymmetry": 0.0, "isotope": "43Ca", "quadrupole_coupling_size_MHz": 2.45, "highest_NQR_line_MHz": 0.525}, "Pd1": {"Vzz_1e21_V_per_m2": 1.85, "asymmetry": 0.0, "isotope": "105Pd", "quadrupole_coupling_size_MHz": 29.5, "highest_NQR_line_MHz": 8.86}, "Pd2": {"Vzz_1e21_V_per_m2": 6.58, "asymmetry": 0.0, "isotope": "105Pd", "quadrupole_coupling_size_MHz": 105, "highest_NQR_line_MHz": 31.5}, "In": {"Vzz_1e21_V_per_m2": 18.9, "asymmetry": 0.0, "Vzz_axis": "along c", "isotope": "115In", "quadrupole_coupling_size_MHz": 352, "highest_NQR_line_MHz": 58.7}}}, "structure": {"cell": {"a": 4.6, "c": 9.644}, "sites": [["Sr", "1a", 0, 0, 0], ["Ca", "1d", "1/3", "2/3", 0.5], ["Pd", "2g", 0, 0, 0.331], ["Pd", "2h", "1/3", "2/3", 0.2003], ["In", "2i", "2/3", "1/3", 0.2637]], "relaxed_in": "r²SCAN", "starting_structure": "a calculated one from the Open Quantum Materials Database"}, "ground_state": {"method": "r²SCAN", "program": "our DFT code", "energy_above_hull_meV_per_atom": 21, "magnetic_order": "none"}, "notes_on_the_results": {"notes": ["By Löwdin's projections, In's p orbital along the axis of Vzz holds 0.63 electrons, and the two across it 0.77 each on average. These counts move charge from anions to cations, so they compare only between sites with like neighbours, and to about 0.03 electron. In our tests an imbalance of under 0.2 electron followed the gradient poorly.", "The gradient at Pd1 and Pd2 is what is left of large parts that cancel. In our repeats of gradients over 0.3 × 10²¹ V/m² that passed our other checks, our DFT code's and VASP's sizes differed by over a quarter at 3 of 36 sites of Pd and 12 of 55 of Pt.", "At Sr, Ca, Pd1 and Pd2, a coarser mesh of k-points may change the gradient by up to a quarter, or by 0.04 × 10²¹ V/m² where it is small."]}, "run_times": {"this_property": ["Our DFT code, r²SCAN single point with electric field gradients (8 atoms, 2,916 k-points): 17 s on 16 vCPUs (AMD EPYC).", "Our DFT code, r²SCAN single point with electric field gradients (8 atoms, 1,372 k-points): 32 s on 4 vCPUs (AMD EPYC).", "Our DFT code, r²SCAN single point (8 atoms, 605 k-points): 26 s on 4 vCPUs (AMD EPYC).", "Together these used 8.4 vCPU-minutes."]}}